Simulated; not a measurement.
{"formula": "Y2Si2O7", "space_group": "Pnma", "property": "band gap", "method": {"name": "HSE06, without phonons or spin–orbit coupling, but for the values that name the coupling", "program": "dft"}, "caution": "The crystal's structure or ground state is in some doubt; see the notes after the results.", "structure": {"cell": {"a": 13.68, "b": 8.154, "c": 5.032}, "sites": [["Y", "8d", 0.1255, 0.0096, 0.1605], ["Si", "4c", 0.1812, 0.25, 0.6222], ["Si", "4c", 0.4595, 0.25, 0.1246], ["O", "4c", 0.0797, 0.25, 0.4391], ["O", "4c", 0.1552, 0.25, 0.9336], ["O", "4c", 0.3995, 0.25, 0.8482], ["O", "8d", 0.0476, 0.5812, 0.7913], ["O", "8d", 0.2328, 0.0858, 0.5115]], "relaxed_in": "r²SCAN", "starting_structure": "a calculated one from the Materials Project"}, "values": {"band_gap_eV": 7.02, "gap_type": "direct", "valence_top_at": "Γ", "conduction_bottom_at": "Γ", "least_direct_gap_eV": 7.02, "band_gap_with_spin_orbit_eV": 7.02}, "ground_state": {"method": "r²SCAN", "program": "dft", "energy_above_hull_meV_per_atom": 5, "band_gap_eV": 5.95, "magnetic_order": "none"}, "notes_on_the_results": {"notes": ["Spin–orbit coupling doesn't change the gap in r²SCAN on this structure, and so is taken not to change HSE06's.", "The remaining notes are on the crystal's structure and ground state.", "The crystal lies 5 meV per atom above another structure of this formula, a measured one (COD 2013549) in space group C2/m."], "on_the_method": {"known_error": "In our tests on 19 crystals other than halides to which it gave over 6 eV, HSE06 missed the measured gap, mostly an edge of absorption, by 0.65 eV on average, and was usually too narrow."}}, "run_times": {"this_property": ["HSE06 single point with band energies (44 atoms, 18 k-points, bands at 1 k-point): 32 s on 32 vCPUs (AMD EPYC).", "r²SCAN+SOC single point with band energies (44 atoms, 24 k-points, with a search for the band edges over many further k-points): 36 s on 16 vCPUs (AMD EPYC).", "Together these used 27 vCPU-minutes.", "Of these, the runs added for a study of the band edges with spin–orbit coupling (methods run: r²SCAN+SOC) used 9.6 vCPU-minutes.", "A calculation may also rest on runs that weren't added for it."]}}